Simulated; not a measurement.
{"formula": "Pb3Zn3(TeO6)(PO4)2", "space_group": "P321", "property": "phonon spectrum", "method": {"name": "harmonic phonons by finite displacements in r²SCAN", "program": "The DFT code for the forces and phonopy 4.13 for the dynamical matrices, with our own scripts for the force constants, their interpolation and the sums", "known_error": "In our tests of r²SCAN on insulators without moments, the highest optical frequency at Γ, without any longitudinal shift, was typically 1.3% from the measured one (91 crystals) and the entropy at 298 K 1.2% (62), with nine in ten within about 6 and 4%, but one soft polar mode was 30% too low. Those tests had phonopy's usual interpolation, and not this one, which hasn't been tested against measurement. It's least sure for the softest sound waves, which it can make too stiff or too soft, and so for the displacements, above all in layers, chains or molecules."}, "notes": ["The force constants are from frozen waves at 4 distinct wavevectors, on a superlattice that is at least 10 Å across.", "The LO–TO splitting is from Born charges and ε∞ found by perturbation theory with r²SCAN.", "The optical frequencies at Γ are without the shift of the longitudinal modes.", "The sums over the modes are given whether or not the crystal survives to each temperature, and leave out anharmonicity and thermal expansion.", "An instability between the calculated wavevectors could be missed, as could a weak one to a uniform strain.", "The Debye temperature is that of a Debye spectrum with the same mean frequency, and can lie far from the usual one, which rests on the sound waves.", "The vibrations are calculated without spin–orbit coupling, which can shift them with such heavy atoms.", "The remaining notes are on the crystal's structure and ground state.", "The gap in r²SCAN is typically 20 to 30% too narrow, by our tests.", "With spin–orbit coupling a gap in r²SCAN is usually too narrow, so it needn't be nearer the real one than the gap without."], "values": {"has_imaginary_modes": false, "highest_frequency_cm-1": 1110, "optical_frequencies_at_gamma_cm-1": [43, 43, 48, 55, 55, 79, 85, 91, 92, 92, 99, 99, 114, 118, 118, 125, 140, 140, 159, 159, 162, 163, 192, 197, 197, 207, 222, 222, 244, 244, 278, 278, 279, 324, 324, 324, 422, 422, 431, 431, 477, 477, 495, 526, 526, 538, 538, 557, 572, 572, 584, 596, 630, 630, 647, 704, 704, 726, 948, 949, 982, 982, 1003, 1003, 1049, 1064], "highest_longitudinal_frequency_at_gamma_cm-1": 1101, "frequencies_at_zone_boundary_cm-1": {"M": [29, 42, 44, 48, 51, 53, 58, 74, 76, 78, 80, 91, 99, 104, 105, 120, 124, 126, 127, 134, 144, 153, 161, 165, 178, 184, 188, 202, 208, 225, 226, 260, 263, 269, 271, 293, 324, 325, 327, 422, 426, 434, 437, 475, 477, 495, 529, 535, 539, 551, 567, 576, 578, 587, 594, 634, 644, 647, 704, 712, 726, 948, 948, 978, 989, 1008, 1037, 1055, 1059], "A": [33, 33, 53, 53, 60, 64, 66, 66, 76, 92, 92, 92, 97, 97, 101, 120, 120, 130, 133, 133, 140, 148, 148, 159, 167, 167, 183, 209, 216, 216, 236, 256, 256, 268, 271, 271, 294, 342, 342, 422, 422, 436, 436, 470, 470, 530, 532, 532, 539, 543, 543, 549, 549, 584, 615, 637, 637, 681, 699, 699, 737, 948, 948, 975, 975, 1006, 1006, 1062, 1110], "L": [39, 49, 52, 53, 55, 62, 64, 68, 72, 87, 91, 96, 100, 101, 112, 118, 120, 121, 136, 136, 145, 151, 152, 158, 161, 166, 188, 202, 218, 220, 224, 257, 259, 260, 269, 279, 293, 342, 343, 423, 429, 432, 441, 469, 470, 526, 530, 532, 539, 543, 545, 546, 549, 593, 607, 637, 643, 668, 701, 702, 736, 948, 948, 977, 988, 997, 1010, 1073, 1086]}, "dispersion_cm-1": {"(ζ, 0, 0)": {"ζ = 0": [0, 0, 0, 43, 48, 52, 55, 55, 79, 85, 91, 92, 96, 99, 105, 114, 118, 119, 125, 140, 159, 159, 162, 163, 179, 192, 197, 203, 207, 222, 223, 244, 260, 278, 279, 290, 324, 324, 328, 422, 426, 431, 432, 477, 478, 495, 526, 536, 538, 555, 557, 572, 584, 590, 596, 630, 647, 648, 704, 714, 726, 948, 949, 982, 991, 1003, 1036, 1049, 1064], "ζ = 1/4*": [22, 25, 42, 45, 51, 53, 55, 60, 77, 86, 87, 88, 97, 101, 105, 114, 120, 121, 126, 137, 155, 158, 161, 163, 179, 188, 195, 202, 206, 222, 225, 252, 262, 274, 275, 292, 324, 324, 328, 422, 426, 432, 435, 476, 477, 495, 528, 536, 539, 552, 563, 572, 585, 586, 596, 632, 646, 647, 704, 713, 726, 948, 948, 980, 990, 1005, 1036, 1051, 1062], "ζ = 1/2": [29, 42, 44, 48, 51, 53, 58, 74, 76, 78, 80, 91, 99, 104, 105, 120, 124, 126, 127, 134, 144, 153, 161, 165, 178, 184, 188, 202, 208, 225, 226, 260, 263, 269, 271, 293, 324, 325, 327, 422, 426, 434, 437, 475, 477, 495, 529, 535, 539, 551, 567, 576, 578, 587, 594, 634, 644, 647, 704, 712, 726, 948, 948, 978, 989, 1008, 1037, 1055, 1059]}, "(ζ, ζ, 0)": {"ζ = 0": [0, 0, 0, 43, 48, 52, 55, 55, 79, 85, 91, 92, 96, 99, 105, 114, 118, 119, 125, 140, 159, 159, 162, 163, 179, 192, 197, 203, 207, 222, 223, 244, 260, 278, 279, 290, 324, 324, 328, 422, 426, 431, 432, 477, 478, 495, 526, 536, 538, 555, 557, 572, 584, 590, 596, 630, 647, 648, 704, 714, 726, 948, 949, 982, 991, 1003, 1036, 1049, 1064], "ζ = 1/3*": [29, 43, 43, 46, 51, 51, 71, 71, 76, 85, 88, 88, 100, 101, 101, 125, 127, 127, 132, 132, 136, 151, 164, 164, 180, 184, 184, 205, 205, 225, 225, 262, 264, 268, 268, 294, 324, 326, 326, 422, 428, 428, 441, 476, 476, 495, 533, 533, 537, 550, 570, 576, 576, 591, 591, 639, 639, 647, 707, 707, 725, 948, 948, 975, 1000, 1000, 1036, 1057, 1057], "ζ = 1/2": [29, 42, 44, 48, 51, 53, 58, 74, 76, 78, 80, 91, 99, 104, 105, 120, 124, 126, 127, 134, 144, 153, 161, 165, 178, 184, 188, 202, 208, 225, 226, 260, 263, 269, 271, 293, 324, 325, 327, 422, 426, 434, 437, 475, 477, 495, 529, 535, 539, 551, 567, 576, 578, 587, 594, 634, 644, 647, 704, 712, 726, 948, 948, 978, 989, 1008, 1037, 1055, 1059]}, "(0, 0, ζ)": {"ζ = 0": [0, 0, 0, 43, 43, 55, 55, 58, 79, 85, 92, 92, 97, 99, 99, 114, 118, 118, 130, 140, 140, 159, 159, 163, 190, 192, 197, 197, 222, 222, 222, 244, 244, 278, 278, 279, 324, 324, 325, 422, 422, 431, 431, 477, 477, 518, 526, 526, 538, 538, 557, 572, 572, 596, 608, 630, 630, 678, 704, 704, 726, 948, 949, 982, 982, 1003, 1003, 1064, 1101], "ζ = 1/4*": [23, 33, 49, 54, 55, 60, 61, 66, 74, 86, 89, 94, 95, 95, 120, 120, 120, 123, 128, 131, 139, 143, 158, 164, 178, 181, 185, 201, 213, 223, 226, 250, 256, 270, 274, 277, 313, 330, 337, 421, 423, 432, 434, 468, 480, 521, 528, 528, 539, 541, 551, 556, 567, 588, 612, 633, 635, 680, 701, 703, 732, 948, 949, 978, 980, 1003, 1005, 1063, 1105], "ζ = 1/2": [33, 33, 53, 53, 60, 64, 66, 66, 76, 92, 92, 92, 97, 97, 101, 120, 120, 130, 133, 133, 140, 148, 148, 159, 167, 167, 183, 209, 216, 216, 236, 256, 256, 268, 271, 271, 294, 342, 342, 422, 422, 436, 436, 470, 470, 530, 532, 532, 539, 543, 543, 549, 549, 584, 615, 637, 637, 681, 699, 699, 737, 948, 948, 975, 975, 1006, 1006, 1062, 1110]}}, "density_of_states": {"bin_width_cm-1": 100, "percent_of_modes": [19, 21, 13, 4, 9, 13, 6, 4, 0, 6, 5, 0]}, "mean_frequency_cm-1": 381, "mean_frequency_by_element_cm-1": {"Pb": 73, "Zn": 188, "P": 622, "Te": 259, "O": 463}, "debye_temperature_of_the_mean_frequency_K": 732, "widest_gap_cm-1": 211, "branch_groups": [{"branches": 31, "range_cm-1": [0, 236], "kinetic_energy_percent": {"O": 37, "Pb": 29, "Zn": 23}}, {"branches": 8, "range_cm-1": [244, 343], "kinetic_energy_percent": {"O": 70, "Zn": 16, "Te": 10}}, {"branches": 4, "range_cm-1": [421, 442], "kinetic_energy_percent": {"O": 95}}, {"branches": 2, "range_cm-1": [466, 480], "kinetic_energy_percent": {"O": 95}}, {"branches": 10, "range_cm-1": [495, 615], "kinetic_energy_percent": {"O": 80, "P": 16}}, {"branches": 3, "range_cm-1": [630, 681], "kinetic_energy_percent": {"O": 93}}, {"branches": 2, "range_cm-1": [699, 714], "kinetic_energy_percent": {"O": 94}}, {"branches": 1, "range_cm-1": [725, 737], "kinetic_energy_percent": {"O": 98}}, {"branches": 2, "range_cm-1": [948, 949], "kinetic_energy_percent": {"O": 100}}, {"branches": 4, "range_cm-1": [975, 1037], "kinetic_energy_percent": {"O": 60, "P": 40}}, {"branches": 2, "range_cm-1": [1049, 1110], "kinetic_energy_percent": {"O": 56, "P": 44}}], "zero_point_energy_meV_per_atom": 70.9, "vibrational_free_energy_meV_per_atom": {"50 K": 70, "100 K": 67, "200 K": 54, "298 K": 33, "600 K": -65, "1000 K": -249}, "vibrational_entropy_J_per_K_mol_atoms": {"50 K": 3.2, "100 K": 8.3, "200 K": 16.8, "298 K": 23.5, "600 K": 38.0, "1000 K": 49.9}, "isochoric_heat_capacity_J_per_K_mol_atoms": {"50 K": 5.2, "100 K": 9.7, "200 K": 15.1, "298 K": 18.4, "600 K": 22.6, "1000 K": 24.0}, "isochoric_specific_heat_at_298_K_J_per_g_K": 0.343, "mean_on_site_force_constant_N_per_m": {"Pb": 95, "Zn": 182, "P": 960, "Te": 753, "O": 278}, "rms_displacement_along_one_axis_at_298_K_Å": {"Pb": 0.11, "Zn": 0.09, "P": 0.083, "Te": 0.074, "O": 0.117}, "rms_displacement_along_one_axis_at_0_K_Å": {"Pb": 0.037, "Zn": 0.043, "P": 0.043, "Te": 0.031, "O": 0.063}, "rms_displacement_by_axis_at_298_K_Å": {"Pb": {"c": 0.107, "perpendicular to c": 0.111}, "Zn": {"c": 0.082, "perpendicular to c": 0.094}, "P": {"c": 0.079, "perpendicular to c": 0.085}, "Te": {"c": 0.068, "perpendicular to c": 0.077}, "O": {"c": 0.104, "perpendicular to c": 0.123}}}, "structure": {"cell": {"a": 8.402, "c": 5.195}, "sites": [["Pb", "3e", 0.4063, 0, 0], ["Zn", "3f", 0.7506, 0, 0.5], ["P", "2d", "1/3", "2/3", 0.4526], ["Te", "1a", 0, 0, 0], ["O", "2d", "1/3", "2/3", 0.7458], ["O", "6g", 0.0923, 0.2165, 0.7883], ["O", "6g", 0.2007, 0.7269, 0.3382]], "relaxed_in": "r²SCAN", "starting_structure": "a measured one from the Crystallography Open Database"}, "ground_state": {"method": "r²SCAN", "program": "dft", "energy_above_hull_meV_per_atom": 0, "magnetic_order": "none"}, "notes_on_the_results": {"notes": ["For the interpolation, each force constant, apart from the dipoles' part, which is summed by Ewald's method, is shared among its pair's periodic images, with weights that fall as the seventh power of their distance, and the shares are then adjusted to meet Born and Huang's conditions of rotational invariance and zero stress. That leaves the modes at the superlattice's own wavevectors as they were calculated.", "The zone's boundary is listed only where a wave doubles the cell. The softest mode there has 81% of its kinetic energy on Pb. Pb moves furthest.", "The dispersion's lines are in the reciprocal axes of the conventional cell, and run from Γ up to the wave that doubles the primitive cell. A point with * is interpolated, which is least sure for the lowest branches, and can make a real mode imaginary, or an imaginary one real. At ζ = 0 the longitudinal modes have their shift for that direction."]}, "run_times": {"this_property": ["r²SCAN single point (23 atoms, 72 k-points): 31 s on 4 vCPUs (AMD EPYC).", "r²SCAN single point, 109 runs: from 14 s (23 atoms, 72 k-points) to 48 s (46 atoms, 36 k-points) on 16 vCPUs, summing to 57 min.", "r²SCAN DFPT permittivity and Born charges with their ground state (23 atoms, 36 k-points, further k-points of its own for the field's response): 23 s on 16 vCPUs (AMD EPYC).", "phonopy, phonon spectrum and thermal properties from given force constants (23 atoms): 8 s on 4 vCPUs (AMD EPYC).", "phonopy, phonon spectrum and thermal properties from given force constants (23 atoms): 57 s on 1 vCPU (Intel Xeon).", "phonopy, phonon density of states from given force constants (23 atoms): 19 s on 1 vCPU (Intel Xeon).", "phonopy, phonon dispersion from given force constants (23 atoms): 1 s on 1 vCPU (Intel Xeon).", "Together these used 15 vCPU-hours."]}}